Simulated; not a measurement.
{"formula": "Au6ZnSb", "space_group": "P4/mmm", "property": "Bader charges", "method": {"name": "r²SCAN, with Bader's analysis of the density", "program": "our DFT code", "known_error": "In our tests on over 100 crystals, our DFT code's and VASP's mean charges of an element differed by 0.01 e in the median, and by about 0.3 e at most, in perchlorates, where our DFT code's match a calculation with all the electrons."}, "notes": ["Sites are numbered by element in the order of the structure's list, and are given only where an element's atoms differ by 0.05 e or more.", "A Bader charge is not an oxidation state: in a salt it's usually smaller, and in an alloy it also counts how the atoms share the space.", "Our own script averages the atoms' charges, and gives any maximum of the density on a bond between two like atoms of a non-metal or metalloid to those atoms.", "Electrons between the atoms, as in an electride, count as an atom's unless the density has a maximum there.", "The values leave out spin–orbit coupling."], "structure": {"cell": {"a": 4.078, "c": 8.74}, "sites": [["Au", "1a", 0, 0, 0], ["Au", "1b", 0, 0, 0.5], ["Au", "4i", 0, 0.5, 0.2288], ["Zn", "1c", 0.5, 0.5, 0], ["Sb", "1d", 0.5, 0.5, 0.5]], "relaxed_in": "r²SCAN", "starting_structure": "a calculated one from the Alexandria database"}, "values": {"mean_charges_e": {"Au": -0.21, "Zn": 0.74, "Sb": 0.51}, "charges_of_unlike_sites_e": {"Au1": -0.18, "Au2": -0.29, "Au3": -0.2}, "mean_basin_volumes_Å3": {"Au": 19.0, "Zn": 11.4, "Sb": 19.9}}, "ground_state": {"method": "r²SCAN", "program": "our DFT code", "energy_above_hull_meV_per_atom": 96, "magnetic_order": "none"}, "run_times": {"this_property": ["Our DFT code, r²SCAN single point with Bader charges (8 atoms, 576 k-points): 56 s on 4 vCPUs (Intel Xeon)."]}}